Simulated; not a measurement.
{"formula": "ZnWN2", "space_group": "P6_3/mmc", "property": "point defect", "of": {"defect": "Zn on W's site"}, "method": {"name": "HSE06 supercell at one k-point, with the atoms held where r²SCAN left them after a search in PBEsol, and corrected for its size", "program": "VASP 6.6.1, with our DFT code for the band gap and the permittivities, our DFT code for the step to the valence-band top, and pydefect 0.10.1 for the correction", "known_error": "This sort of defect wasn't checked systematically, but donors' levels deeper than 0.1 eV were 0.3 eV from measured ones on average, and anion vacancies' 0.5 eV. Any check of this hybrid's levels against measurement, here or in the notes, used r²SCAN's step from the supercell's highest filled level to the valence-band top. None was repeated with the hybrid's own step, which is used here. That step is calculated in our DFT code, and is taken to be the same in VASP."}, "notes": ["Charges from 0 to −2 were calculated, in a supercell of 96 atoms whose images lie 10.1 Å apart. There, at one mean-value k-point, away from Γ, VASP relaxed eleven defect structures with PBEsol, and then, with r²SCAN, the best at each charge that the defect held. A relaxation stops, often at its first step in the second functional, once it is predicted to gain under 4 meV more in the first or 8 meV in the second, and that gain is counted. One that runs out of steps may have up to 50 meV left. The size correction (after Kumagai and Oba) uses a static permittivity of 18 to 36 by axis."], "caution": "Some of these results are doubtful; see the notes after them.", "values": {"host_band_gap_eV": 0.96, "stable_charges": null, "transition_levels": [{"charges": "0/-1", "above_valence_band_eV": null, "below_conduction_band_eV": null}, {"charges": "-1/-2", "above_valence_band_eV": 0.11, "below_conduction_band_eV": 0.85}]}, "structure": {"cell": {"a": 2.904, "c": 10.768}, "sites": [["Zn", "2a", 0, 0, 0], ["W", "2c", "1/3", "2/3", 0.25], ["N", "4f", "1/3", "2/3", 0.6294]], "relaxed_in": "r²SCAN", "starting_structure": "a calculated one from the Open Quantum Materials Database"}, "ground_state": {"method": "r²SCAN", "program": "our DFT code", "energy_above_hull_meV_per_atom": 35, "magnetic_order": "none"}, "notes_on_the_results": {"notes": ["VASP then ran HSE06 on four of the defect's structures and on the perfect cell, with the atoms held. Those are the states that were stable in r²SCAN or might become so, and the hybrid hasn't tested any other charge. The valence-band top is the perfect cell's highest level, moved by HSE06's own step from its k-point to the true top, and the gap of 1.0 eV is HSE06's by our DFT code. These values leave out spin–orbit coupling, which hardly changes the ground state's gap. The step from the perfect cell's highest filled level to the valence-band top is 0.42 eV, by two HSE06 runs in our DFT code on r²SCAN's structures: the perfect supercell at its one k-point, and the crystal's own cell on a k-mesh. Having only one k-point shifts that level, usually downwards through the exact exchange, and counting the step from it cancels that error.", "The study in r²SCAN has these doubts. A separate search, for the crystal's doping limits, found this defect lower, with a formation energy at the valence-band top of 4.82 eV at a charge of −3. So which charges are stable isn't settled, nor is any level or energy that this undercuts. The hybrid ran only on its structures, so a level beside a charge of −3 isn't settled here either.", "A carrier is widely spread in the hybrid. In so small a cell its exchange with itself and the size correction then make its level too deep, so that isn't settled. In our tests such acceptors came out 0.15 to 0.35 eV deeper than measured.", "As the Fermi level rises through the gap, the defect's charge seems to go from 0 to −1, then −2. (0/−1) isn't settled, and came out 0.05 eV above the valence-band top and 0.91 eV below the conduction-band bottom. (−1/−2) lies 0.11 eV above the valence-band top and 0.85 eV below the conduction-band bottom. No positive state was found to be stable in the gap.", "Counting from the valence-band top, the study from r²SCAN's energies, in the same gap, has (0/−1) not settled; (−1/−2) at 0.10 eV.", "At a charge of −2, with two unpaired electrons and 60% of the atoms' spin on four W, it has 6 N at 2.21 to 2.25 Å, where W had 6 N at 2.12 Å. At a charge of −1, with three unpaired electrons and 76% of the atoms' spin on six W, it has 6 N at 2.23 Å, where W had 6 N at 2.12 Å. At a charge of 0, with two unpaired electrons and 77% of the atoms' spin on six W, it has 6 N at 2.22 Å, where W had 6 N at 2.12 Å.", "At a charge of 0 a carrier has a wide orbital, which in so small a cell gains up to 0.14 eV too much by exchange with itself, so it may be bound that much less.", "No run was made at a positive charge, since the search stops where PBEsol shows no level of the defect's own for more holes, so such a state isn't ruled out.", "No charge more negative than −2 was calculated, though it may reach one, so a level may be missing. This Zn has four valence electrons fewer than the W that it replaces, so the defect could take electrons as far as a charge of −4, and may well have further acceptor levels. Each charge's spin was chosen at a k-point that splits degenerate levels, and in PBEsol unless another came close there, so a higher one may be the true one. Only the nearest neighbours are listed, so longer bonds may be left out.", "The remaining notes are on the crystal's structure and ground state.", "Another structure of this formula, one built by analogy with a form of ZnMoN₂, in space group P6_3mc, lies 24 meV per atom below the crystal.", "In r²SCAN, a gap as narrow as this crystal's is often half the real one, or less."]}, "run_times": {"this_property": ["Our DFT code, r²SCAN single point (8 atoms, 192 k-points): 8 s on 4 vCPUs (Intel Xeon Platinum 8375C).", "Our DFT code, HSE06 single point with band energies (8 atoms, 243 k-points, bands at 2 k-points): 37 s on 16 vCPUs (AMD EPYC).", "Our DFT code, HSE06 single point (8 atoms, 243 k-points): 33 s on 16 vCPUs (Intel Xeon).", "Our DFT code, r²SCAN single point with band energies (8 atoms, 300 k-points, bands at 4 k-points): 6 s on 4 vCPUs (AMD EPYC).", "Our DFT code, r²SCAN DFPT Γ-point phonons, permittivity and Born charges with their ground state (8 atoms, 243 k-points, further k-points of its own for the field's response): 15 s on 16 vCPUs (AMD EPYC).", "pydefect, finite-size charge corrections, 13 runs: 2 to 3 s each on 4 vCPUs, summing to 32 s.", "Our DFT code, HSE06 single point of the perfect supercell for the step to the valence-band top (96 atoms, 1 k-point): 21 s on 16 vCPUs (Intel Xeon).", "Our DFT code, HSE06 single point with band edges for the step to the valence-band top (8 atoms, 300 k-points): 9 s on 16 vCPUs (Intel Xeon).", "Its runs, timed or not, include those on the perfect crystal, and the semilocal search for the defect's structures."]}}